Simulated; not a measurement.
{"formula": "LiInTe2", "space_group": "I-42d", "property": "band gap", "method": {"name": "HSE06, without phonons or spin–orbit coupling, but for the values that name the coupling", "program": "dft", "known_error": "In our tests on 150 semiconductors to which it gave 1 to 4 eV, HSE06 missed the measured gap by 0.3 eV on average, and was up to about 1 eV too narrow in ionic ones."}, "notes": ["The change that spin–orbit coupling makes to the gap is from HSE06 made self-consistent with it.", "In our tests on 16 gaps under 4 eV, HSE06 with the coupling was 0.2 eV narrower than measured on average, and it can be 1 eV narrower in an ionic crystal."], "structure": {"cell": {"a": 6.441, "c": 12.598}, "sites": [["Li", "4a", 0, 0, 0], ["In", "4b", 0, 0, 0.5], ["Te", "8d", 0.2422, 0.25, 0.125]], "relaxed_in": "r²SCAN+rVV10", "starting_structure": "a calculated one from the Materials Project"}, "values": {"band_gap_eV": 2.32, "gap_type": "direct", "valence_top_at": "Γ", "conduction_bottom_at": "Γ", "least_direct_gap_eV": 2.32, "band_gap_with_spin_orbit_eV": 2.02, "least_direct_gap_with_spin_orbit_eV": 2.02}, "measured": ["Measured: band gap 1.46 eV (chalcopyrite).", "Measured: band gap 1.5 eV (tetragonal, direct)."], "ground_state": {"method": "r²SCAN+rVV10", "program": "dft", "energy_above_hull_meV_per_atom": 0, "band_gap_eV": 1.93, "band_gap_with_spin_orbit_eV": 1.68, "magnetic_order": "none"}, "run_times": {"this_property": ["HSE06 single point with band energies (8 atoms, 32 k-points, bands at 2 k-points): 24 s on 16 vCPUs (Intel Xeon).", "HSE06 single point (8 atoms, 16 k-points): 7 s on 16 vCPUs (Intel Xeon).", "HSE06+SOC single point (8 atoms, 16 k-points): 45 s on 16 vCPUs (Intel Xeon).", "Together these used 20 vCPU-minutes."]}}